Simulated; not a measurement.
{"formula": "MgCrTeO6", "space_group": "P-31c", "property": "electric field gradients and quadrupole couplings", "method": {"name": "r²SCAN", "program": "dft", "known_error": "In our tests on 74 crystals, none a known magnet or with a U, 83 quadrupole couplings lay typically 10% from the measured ones, but small ones can be far off, and in four salts with nearly degenerate d orbitals Fe's Mössbauer splittings were mostly 1.6 to 3 times too large."}, "notes": ["The gradients are for atoms at rest. Vzz is the tensor's principal value of largest size. A coupling is the size of eQVzz/h, for the isotope's tabulated quadrupole moment Q (Stone, IAEA, INDC(NDS)-0833, 2021).", "Spin–orbit coupling is left out, which can move the gradients at and beside Te. In our tests it moved some heavy elements' by next to nothing, and Bi's in Bi₂Se₃ by over half.", "The gradients are those of the magnetic state, whose order, uneven filling of the orbitals or slight distortion can give a site a gradient or an asymmetry that the structure's symmetry forbids. Where it makes a site's atoms differ, the largest is given. An NQR line leaves out the hyperfine field of that order, which would split it.", "The remaining notes are on the crystal's structure and ground state.", "Without a U, r²SCAN can turn an insulating oxide or halide with moments into a metal.", "r²SCAN can give a metal moments that are too large, or that the real one lacks, and can choose the wrong order."], "caution": "Some of these results are doubtful; see the notes after them.", "values": {"sites": {"Mg": {"Vzz_1e21_V_per_m2": 0.56, "asymmetry": 0.0, "Vzz_axis": "along c", "isotope": "25Mg", "quadrupole_coupling_size_MHz": 2.7, "highest_NQR_line_MHz": 0.809}, "Cr": {"Vzz_1e21_V_per_m2": 3.82, "asymmetry": 0.0, "isotope": "53Cr", "quadrupole_coupling_size_MHz": 13.8, "highest_NQR_line_MHz": 6.92}, "Te": {"Vzz_1e21_V_per_m2": 0.41, "asymmetry": 0.0}, "O": {"Vzz_1e21_V_per_m2": 11.5, "asymmetry": 0.35, "isotope": "17O", "quadrupole_coupling_size_MHz": 7.14, "highest_NQR_line_MHz": 2.09}}}, "structure": {"cell": {"a": 4.997, "c": 8.478}, "sites": [["Mg", "2c", "1/3", "2/3", 0.25], ["Cr", "2b", 0, 0, 0], ["Te", "2d", "2/3", "1/3", 0.25], ["O", "12i", 0.0172, 0.3364, 0.6255]], "relaxed_in": "r²SCAN", "starting_structure": "a calculated one from the Alexandria database"}, "ground_state": {"method": "r²SCAN", "program": "dft", "energy_above_hull_meV_per_atom": 162, "magnetic_order": "ferromagnetic"}, "notes_on_the_results": {"notes": ["At Cr, Te and O, a coarser mesh of k-points may change the gradient by up to a quarter, or by 0.04 × 10²¹ V/m² where it is small.", "The remaining notes are on the crystal's structure and ground state.", "The Cr ions lie on a symmetry axis and, by a rough count from the net moment, may have their d level partly filled. Uniform strains that split it led to no clearly lower state, but no run started from a Jahn–Teller distortion that alternates from ion to ion. So r²SCAN could have missed a gap that needs such a distortion, or an order of the orbitals or charges."]}, "run_times": {"this_property": ["r²SCAN single point with electric field gradients, 2 runs (18 atoms, spin-polarised): 17 s (600 k-points) and 40 s (1,296 k-points) on 16 vCPUs (AMD EPYC)."]}}